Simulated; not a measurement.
{"formula": "MgMn2(PO4)2", "space_group": "Amm2", "property": "Bader charges", "method": {"name": "r²SCAN+U (U = 1.7 eV on Mn), with Bader's analysis of the density", "program": "our DFT code", "known_error": "In our tests on over 100 crystals, our DFT code's and VASP's mean charges of an element differed by 0.01 e in the median, and by about 0.3 e at most, in perchlorates, where our DFT code's match a calculation with all the electrons."}, "notes": ["Sites are numbered by element in the order of the structure's list, and are given only where an element's atoms differ by 0.05 e or more.", "A Bader charge is not an oxidation state: in a salt it's usually smaller, and in an alloy it also counts how the atoms share the space.", "Our own script averages the atoms' charges, and gives any maximum of the density on a bond between two like atoms of a non-metal or metalloid to those atoms.", "The remaining notes are on the crystal's structure and ground state.", "In our tests on oxides of divalent Mn or Ni, the gap in r²SCAN with a U was mostly too narrow, by up to 1.8 eV.", "r²SCAN+U can choose the wrong magnetic order, or give one to a crystal that really has none."], "structure": {"cell": {"a": 6.361, "b": 5.572, "c": 8.35}, "sites": [["Mg", "2a", 0, 0, 0], ["Mn", "4c", 0.268, 0, 0.3364], ["P", "2a", 0, 0, 0.6782], ["P", "2b", 0.5, 0, 0.9716], ["O", "4c", 0.1957, 0, 0.5775], ["O", "4c", 0.2977, 0, 0.0763], ["O", "4d", 0, 0.2204, 0.7988], ["O", "4e", 0.5, 0.227, 0.8671]], "relaxed_in": "r²SCAN+U (U = 1.7 eV on Mn)", "starting_structure": "a calculated one from the Materials Project"}, "values": {"mean_charges_e": {"Mg": 1.78, "Mn": 1.6, "P": 3.86, "O": -1.59}, "charges_of_unlike_sites_e": {"O1": -1.56, "O2": -1.61, "O3": -1.63, "O4": -1.56}, "mean_basin_volumes_Å3": {"Mg": 5.3, "Mn": 9.9, "P": 2.8, "O": 14.7}}, "ground_state": {"method": "r²SCAN+U", "program": "our DFT code", "energy_above_hull_meV_per_atom": 80, "magnetic_order": "antiferromagnetic"}, "notes_on_the_results": {"notes": ["The remaining notes are on the crystal's structure and ground state.", "Another structure of this formula, one from the Materials Project in space group P-1, lies 47 meV per atom below the crystal."]}, "run_times": {"this_property": ["Our DFT code, r²SCAN+U single point with Bader charges (13 atoms, 288 k-points, spin-polarised): 55 s on 16 vCPUs (Intel Xeon)."]}}